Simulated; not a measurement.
{"formula": "SrMg2TcN4", "space_group": "Pmn2_1", "property": "magnetic ground state among collinear orders", "method": {"name": "r²SCAN", "program": "dft", "known_error": "On insulators without a U in our tests, it told rightly whether a magnet has a net moment or is an antiferromagnet in 124 of 135, missed measured ordered moments by 0.4 μB on average, and gave an order to 9 of 22 that really have none. Its competing phases and elements may have used any of our builds. Put on one zero, their energies agreed within 0.13 meV per atom in nine of ten, but about one magnetic run in fifty ended in another state."}, "notes": ["The moments are spins alone, and a site's is that within a sphere whose radius is about 0.4 of its atom's shortest bond.", "A label such as N3 counts that element's sites, in the structure's order."], "caution": "Some of these results are doubtful; see the notes after them.", "structure": {"cell": {"a": 7.441, "b": 5.71, "c": 5.476}, "sites": [["Sr", "2a", 0, 0.1832, 0], ["Mg", "4b", 0.2466, 0.3246, 0.4847], ["Tc", "2a", 0, 0.8027, 0.4752], ["N", "2a", 0, 0.1293, 0.521], ["N", "2a", 0, 0.7597, 0.1399], ["N", "4b", 0.1989, 0.6624, 0.6118]], "relaxed_in": "r²SCAN", "starting_structure": "a calculated one from the Alexandria database"}, "values": {"magnetic_order": "antiferromagnetic", "kind_of_order_is_decided_in_this_method": true, "net_moment_μB_per_formula_unit": 0.0, "site_moments_μB": {"Tc": [0.44, -0.44], "N3": [0.03, -0.03]}, "list_of_orders": [{"order": "the ground state's order (spins opposed in half of the Tc–Tc pairs at 5.14 Å, all at 5.48 Å, all at 5.71 Å and all at 7.44 Å)", "energy_meV_per_magnetic_atom": -4.8}, {"order": "spins opposed in half of the Tc–Tc pairs at 5.14 Å, all at 5.48 Å, all at 5.71 Å and none at 7.44 Å", "energy_meV_per_magnetic_atom": -3.8}, {"order": "spins opposed in half of the Tc–Tc pairs at 5.14 Å, all at 5.48 Å, none at 5.71 Å and all at 7.44 Å", "energy_meV_per_magnetic_atom": -3.6}, {"order": "spins opposed in half of the Tc–Tc pairs at 5.14 Å, all at 5.48 Å, none at 5.71 Å and none at 7.44 Å", "energy_meV_per_magnetic_atom": -2.9}, {"order": "parallel spins", "energy_meV_per_magnetic_atom": 0}, {"order": "spins opposed in all of the Tc–Tc pairs at 5.14 Å, none at 5.48 Å, all at 5.71 Å and none at 7.44 Å", "energy_meV_per_magnetic_atom": 3.2}]}, "ground_state": {"method": "r²SCAN", "program": "dft", "energy_above_hull_meV_per_atom": 23}, "notes_on_the_results": {"notes": ["By their coarse meshes of k-points, the list's energies can be several meV off.", "Spins are opposed in half of the Tc–Tc pairs at 5.14 Å and in all at 5.48 Å. The spins form (111) layers 1.4 to 2.1 Å apart, two up and two down.", "This is the lowest state found from 11 collinear starts. The list's distances and energies, per Tc, are from rougher runs with fewer k-points, on the structure relaxed from parallel spins. With the full k-points, and relaxed only where that promised a gain, this state lies 4.9 meV per Tc below parallel spins. Relaxing this order promised next to no gain, so its structure is the one to which the parallel start relaxed. The list leaves out further states, from +1.5 up. In the list, the state at 0 is a metal.", "Without a U, the gap in r²SCAN of a compound with moments on an open d shell can be several times too narrow."]}}